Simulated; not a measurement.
{"formula": "Cs3Hg2F9", "space_group": "P-3m1", "property": "effective masses", "method": {"name": "r²SCAN without spin–orbit coupling or phonons, as the bare bands' conductivity masses, averaged over each edge's carriers at 300 K", "program": "The DFT code and BoltzTraP2 26.3.1", "known_error": "We have no test on magnets, whose masses depend strongly on the functional."}, "notes": ["A carrier's mass is the harmonic mean over directions.", "The distance to the next band is the least at one k-point, among the states within 0.1 eV of the edge.", "The masses are averaged over magnetic domains.", "The moments are held in their order, which a real crystal may have lost at 300 K. Another order, even of nearly the same energy, can halve or double a heavy mass.", "The remaining notes are on the crystal's structure and ground state.", "r²SCAN can choose the wrong magnetic order, or give one to a crystal that really has none."], "caution": "Some of these results are doubtful; see the notes after them.", "values": {"electron_mass_mₑ": 2.2, "electron_masses_by_direction_mₑ": {"in the ab plane": 1.5, "along c": 19}, "electron_density_of_states_mass_mₑ": 2.4, "effective_density_of_conduction_states_at_300_K_per_cm3": 9.3e+19, "distance_to_the_next_conduction_band_of_its_spin_eV": 0.02, "hole_mass_mₑ": 3.0, "hole_masses_by_direction_mₑ": {"in the ab plane": 2.1, "along c": 15}, "hole_density_of_states_mass_mₑ": 4.3, "effective_density_of_valence_states_at_300_K_per_cm3": 2.2e+20, "distance_to_the_next_valence_band_of_its_spin_eV": 0.0}, "structure": {"cell": {"a": 6.381, "c": 8.063}, "sites": [["Cs", "1a", 0, 0, 0], ["Cs", "2d", "1/3", "2/3", 0.3657], ["Hg", "2d", "1/3", "2/3", 0.8455], ["F", "3e", 0.5, 0, 0], ["F", "6i", 0.1747, 0.8253, 0.6976]], "relaxed_in": "r²SCAN", "starting_structure": "a calculated one from the Alexandria database"}, "ground_state": {"method": "r²SCAN", "program": "dft", "energy_above_hull_meV_per_atom": 34, "magnetic_order": "antiferromagnetic"}, "notes_on_the_results": {"notes": ["The gap of these bands, 0.20 eV, is well under HSE06's, 0.47, so their edges may be other states than the real ones, or have other shapes.", "The magnetic cell is twice as large as the crystal's primitive cell. That folds the bands, so the next band can be the same one, brought from another wavevector.", "The remaining notes are on the crystal's structure and ground state.", "In its magnetic order, a distortion strains the crystal by up to 1.4% and shifts atoms by up to 0.02 Å, which is averaged out in the structure that is given.", "In r²SCAN, a gap as narrow as this crystal's is often half the real one, or less."]}, "run_times": {"this_property": ["r²SCAN single point with band energies, 5 runs (28 atoms, 192 k-points, spin-polarised): from 76 s (bands at 208 k-points) to 3.0 min (bands at 320 k-points) on 16 vCPUs, summing to 10 min.", "BoltzTraP2, band interpolation and Boltzmann transport (28 atoms, 10 bands, 466 irreducible k-points): 3 s on 4 vCPUs (Intel Xeon).", "Together these used 2.8 vCPU-hours."]}}